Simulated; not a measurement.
{"formula": "CsMgZnCl5", "space_group": "C2/c", "property": "band gap", "method": {"name": "HSE06, without phonons or spin–orbit coupling, but for the values that name the coupling", "program": "dft"}, "structure": {"cell": {"a": 8.82, "b": 11.745, "c": 9.09, "beta": 111.57}, "sites": [["Cs", "4e", 0, 0.3488, 0.25], ["Mg", "4a", 0, 0, 0], ["Zn", "4e", 0, 0.6944, 0.25], ["Cl", "4e", 0, 0.0624, 0.25], ["Cl", "8f", 0.1026, 0.196, 0.6027], ["Cl", "8f", 0.1965, 0.4131, 0.933]], "relaxed_in": "r²SCAN+rVV10", "starting_structure": "a calculated one from the Alexandria database"}, "values": {"band_gap_eV": 5.85, "gap_type": "direct", "valence_top_at": "Γ", "conduction_bottom_at": "Γ", "least_direct_gap_eV": 5.85, "band_gap_with_spin_orbit_eV": 5.83}, "ground_state": {"method": "r²SCAN+rVV10", "program": "dft", "energy_above_hull_meV_per_atom": 46, "band_gap_eV": 5.02, "magnetic_order": "none"}, "notes_on_the_results": {"notes": ["The gap with spin–orbit coupling is HSE06's, less the 0.02 eV that the coupling takes from the gap in r²SCAN on this structure."], "on_the_method": {"known_error": "In our tests on ten ionic halides to which it gave 4 to 6 eV, HSE06 was 1.1 to 2.6 eV narrower than the measured band gap."}}, "run_times": {"this_property": ["HSE06 single point with band energies (16 atoms, 18 k-points, bands at 5 k-points): 24 s on 16 vCPUs (Intel Xeon).", "r²SCAN single point (16 atoms, 3×3×3 k-mesh): 8 s on 4 vCPUs (Intel Xeon).", "r²SCAN single point (16 atoms, 100 k-points): 17 s on 16 vCPUs (Intel Xeon).", "r²SCAN single point with band energies (16 atoms, 3×3×3 k-mesh, bands at 55 k-points): 9 s on 16 vCPUs (Intel Xeon).", "r²SCAN single point with band energies, 2 runs (16 atoms, 3×3×3 k-mesh): 16 s (bands at 15 k-points) and 16 s (bands at 17 k-points) on 4 vCPUs (Intel Xeon).", "r²SCAN+SOC single point with band energies (16 atoms, 3×3×3 k-mesh, with a search for the band edges over many further k-points): 15 s on 16 vCPUs (Intel Xeon).", "Together these used 20 vCPU-minutes.", "Of these, the runs added for a study of the band edges with spin–orbit coupling (methods run: r²SCAN, r²SCAN+SOC) used 14 vCPU-minutes.", "A calculation may also rest on runs that weren't added for it."]}}